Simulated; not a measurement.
{"fragment": "CH3C(O)O", "formula": "C2H3O2", "face": "Cu(111)", "about": "Part of a network of reactions for the thermal atomic layer deposition of Cu on itself. The slab was cut from the crystal at rev-vdW-DF2's lattice (a = 3.608 Å), and is 6.2 Å thick, with its lowest 50% of atoms held. In rev-vdW-DF2's tests of this slab with Cl, CO and an adatom, a finer k-mesh than the energies' moved an energy of adsorption by up to 0.02 eV (1.4%), a wider cell (where the site was the same) by 0.03 eV (2.2%), and more held layers by 0.04 eV (3.0%), where the percentages are of those energies' mean size.", "method": "Plane-wave PAW DFT. rev-vdW-DF2 made the structures and vibrations, from starts that learned potentials proposed, and r²SCAN+rVV10, optB88-vdW and RPBE are single points on those structures. optB88-vdW is close kin to rev-vdW-DF2, so their agreement shows little, and RPBE has no dispersion, so it binds large fragments too weakly. A star marks what is adsorbed. Each fragment is alone in its cell on a clean face, where a film that grows is crowded and rough. Energies are electronic, with no zero-point energy unless they say so. The slab is Cu64, with its lowest 32 atoms held, in a cell of 0.90 nm² by 25 Å, with a dipole correction. Its k-mesh is 2×2 shifted for structures and 4×4 shifted for energies, which are extrapolated from a Gaussian smearing of 0.2 eV. Each energy had a search for lower electronic states. rev-vdW-DF2's also tested for a magnet, and the other methods have spin only where it found one. Free molecules and solids were relaxed in rev-vdW-DF2 too, in cells and meshes of their own, and each method has one cutoff for them and the slab. Atoms count as bonded within 1.22 times the sum of their covalent radii plus 0.1 Å, and hollows of different stacking aren't told apart. Wavenumbers are with the slab held still, so by the reduced mass the stretch of a bond to one of its atoms is too low, by up to about half where that atom is much the lighter.", "search": "The learned potential PET-MAD relaxed 112 starts, which were made by docking it at random sites. It then tried 64 changes to the lowest. Another learned potential relaxed 144 more starts. DFT relaxed 2 of the proposed structures.", "known_errors": ["Against 9 binding energies of H, O and small molecules on Ru, Rh and Ir, derived from measurements, the mean absolute error was 0.33 eV (29% of the mean size) in rev-vdW-DF2, 0.49 (43%) in r²SCAN+rVV10, 0.33 (29%) in optB88-vdW and 0.29 (25%) in RPBE. In rev-vdW-DF2, all of them were too strong. RPBE's error is mostly that of NH₃ and two alkanes, which it binds too weakly or not at all. In rev-vdW-DF2, 7 differences between them of over 0.2 eV (0.61 on average) were 25% off, and 100% had the right sign. So rev-vdW-DF2 missed our pass mark (0.2 eV and 25%, with differences under 50% off and 85% right in sign). Trends between faces are barely tested. No measured case had a halogen, a precursor or a large ligand, or was on Mo or a compound.", "A random 75 early fragments were searched again, about three times as hard and from another seed. In rev-vdW-DF2 that found a state over 0.1 eV lower (3% of a mean formation energy) in 6 of them, by at most 0.8 eV. The larger ones among them had had about 50 to 65 starts on PET-MAD, where later ones have 112."], "formation_energy_eV": {"reaction": "2 CH4(g) + 2 H2O(g) → CH3C(O)O* + 4.5 H2(g)", "rev-vdW-DF2": 1.71, "r²SCAN+rVV10": 1.74, "optB88-vdW": 1.54, "RPBE": 2.7, "range": "1.16 eV, 60% of their mean size (0.20 eV without RPBE)", "signs": "agree"}, "in_rev-vdW-DF2": {"bonded": "O to 1 Cu (×2)", "bonds_to_the_slab_Å": {"O6–Cu(s)": [1.98], "O7–Cu(s)": [1.98]}, "own_bonds_Å": {"C1–H2": 1.1, "C1–H3": 1.09, "C1–H4": 1.1, "C1–C5": 1.51, "C5–O6": 1.27, "C5–O7": 1.27}, "bader_charge_e": -0.62, "bader_charges_e": {"C1": 0.03, "H2": 0.04, "H3": 0.03, "H4": 0.03, "C5": 1.55, "O6": -1.15, "O7": -1.15}, "work_function_eV": {"clean": 5.02, "with_it": 4.59}, "d_band_centre_of_the_bonded_atoms_when_clean_eV": -2.44, "largest_move_of_a_slab_atom_Å": 0.1, "wavenumbers_cm-1": "41 62 81 85 117 195 252 507 592 654 924 1006 1023 1335 1372 1407 1433 1481 2962 3031 3070", "poses_and_their_eV_above_it_on_the_structures_mesh": [["O to 1 Cu (×2)", 0.0], ["O to 2 Cu; O to 1 Cu", 0.08]], "structure_Å": "C1 0.00 0.00 4.16; H2 -0.94 0.49 4.46; H3 0.83 0.59 4.57; H4 0.00 -1.02 4.57; C5 0.06 -0.03 2.65; O6 0.64 0.94 2.07; O7 -0.49 -1.02 2.07; Cu(s) 0.74 1.07 0.10; Cu(s) -0.56 -1.18 0.10"}, "run_times": ["a search for a fragment's poses with the learned potential PET-MAD (71 atoms): 434 s on 16 vCPUs (AMD EPYC).", "relaxations with a learned potential, and not DFT (71 atoms): 26 s on one shared H100.", "rev-vdW-DF2 relaxation of a slab, 3 runs (64 to 71 atoms): 33 to 380 s each on 16 vCPUs (AMD EPYC, Intel Xeon).", "rev-vdW-DF2 single point on a slab, with a search for lower electronic states, 4 runs (64 to 71 atoms): 22 to 560 s each on 16 vCPUs (AMD EPYC, Intel Xeon).", "r²SCAN+rVV10 single point on a slab, with a search for lower electronic states, 2 runs (64 to 71 atoms): 205 to 210 s each on 16 vCPUs (AMD EPYC).", "optB88-vdW single point on a slab, with a search for lower electronic states, 2 runs (64 to 71 atoms): 60 to 73 s each on 16 vCPUs (AMD EPYC, Intel Xeon).", "RPBE single point on a slab, with a search for lower electronic states, 2 runs (64 to 71 atoms): 50 to 75 s each on 16 vCPUs (AMD EPYC, Intel Xeon).", "rev-vdW-DF2 force constants of an adsorbate by finite differences in the DFT code, 2 runs (71 atoms): 330 to 585 s each on 16 vCPUs (Intel Xeon)."]}